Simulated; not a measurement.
{"formula": "Y4Bi3", "space_group": "I-43d", "property": "magnetic ground state among collinear orders", "method": {"name": "r²SCAN+rVV10", "program": "dft", "known_error": "On metals with no moment on V to Ni or in an f shell in our tests, it told rightly whether a magnet has a net moment or is an antiferromagnet in 4 of 7, gave moments to 7 of 18 that have no magnetic order, and made weak magnets' moments several times too large. Its competing phases and elements may have used any of our builds. Put on one zero, their energies agreed within 0.13 meV per atom in nine of ten, but about one magnetic run in fifty ended in another state."}, "notes": ["The moments are spins alone, and a site's is that within a sphere whose radius is about 0.4 of its atom's shortest bond.", "The values with spin–orbit coupling rest on a further run, with no atom moved and the spins started along c. All the others leave it out.", "The polarisation is averaged over about 0.1 eV.", "r²SCAN+rVV10 can give a metal moments that are too large, or that the real one lacks, and can choose the wrong order."], "caution": "Some of these results are doubtful; see the notes after them.", "values": {"magnetic_order": "ferromagnetic", "kind_of_order_is_decided_in_this_method": true, "net_moment_μB_per_formula_unit": 2.94, "magnetisation_T": 0.17, "site_moments_μB": {"Y": 0.37, "Bi": -0.05}, "spin_polarisation_at_fermi_level_percent": 31, "with_spin_orbit": {"sizes_of_spin_moments_μB": {"Y": 0.37}, "net_spin_moment_μB_per_formula_unit": 2.96}, "without_it_on_the_same_k_points": {"sizes_of_spin_moments_μB": {"Y": 0.37}, "net_spin_moment_μB_per_formula_unit": 2.94}, "list_of_orders": [{"order": "parallel spins", "energy_meV_per_magnetic_atom": 0}, {"order": "spins opposed in 1/7 of the Y–Y pairs at 3.57 Å (0.2 μB on only 3/4 of the Y)", "energy_meV_per_magnetic_atom": 30}, {"order": "no moments", "energy_meV_per_magnetic_atom": 40}]}, "structure": {"cell": {"a": 9.363}, "sites": [["Y", "16c", 0.074, 0.074, 0.074], ["Bi", "12a", 0.375, 0, 0.25]], "relaxed_in": "r²SCAN+rVV10", "starting_structure": "a calculated one, made by putting other elements into a structure from the Materials Project or the Crystallography Open Database and relaxing it with the learned potential PET-OMat"}, "ground_state": {"method": "r²SCAN+rVV10", "program": "dft", "energy_above_hull_meV_per_atom": 37}, "notes_on_the_results": {"notes": ["By their coarse meshes of k-points, the list's energies can be several meV off.", "This is the lowest state found from eight collinear starts. The list's distances and energies, per Y, are from rougher runs with fewer k-points, on the structure relaxed from parallel spins. With the two compared states relaxed and with the full k-points, the best other state lies 28 meV per Y higher.", "The minority spin has a gap of 0.78 eV, with the Fermi level within 0.05 eV of its upper edge."]}}